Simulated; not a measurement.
{"formula": "ZnB12O14(OH)10", "space_group": "P2_1/c", "property": "relaxed structure and ground state", "method": {"name": "RPBE", "program": "dft", "in_general": "The crystal is relaxed with density functional theory in a plane-wave PAW code, using RPBE, a GGA functional, with spin. DFT starts from a learned potential's guess (PET-MAD or PET-OMat) where that lies near the starting structure, and from the starting structure too where the guess goes far. A few collinear magnetic orders are tried wherever a moment survives, and the relaxation keeps the starting symmetry unless such an order lowers it. All this is at 0 K, for perfectly ordered crystals, without zero-point energy, spin–orbit coupling, a Hubbard U or long-range dispersion forces."}, "values": {"volume_Å3_per_atom": 9.84, "density_g_per_cm3": 2.11, "formation_energy_eV_per_atom": -1.811, "band_gap_eV": 5.73, "least_direct_gap_eV": 5.73, "magnetic_order": "none"}, "structure": {"cell": {"a": 11.999, "b": 8.818, "c": 8.934, "beta": 101.83}, "sites": [["Zn", "2a", 0, 0, 0], ["H", "4e", 0.1831, 0.1222, 0.3586], ["H", "4e", 0.2132, 0.6307, 0.5071], ["H", "4e", 0.2586, 0.5902, 0.057], ["H", "4e", 0.321, 0.2235, 0.692], ["H", "4e", 0.4166, 0.0893, 0.918], ["B", "4e", 0.0257, 0.2561, 0.7588], ["B", "4e", 0.0805, 0.5079, 0.2062], ["B", "4e", 0.1464, 0.2049, 0.5644], ["B", "4e", 0.2809, 0.0434, 0.1413], ["B", "4e", 0.3431, 0.5929, 0.89], ["B", "4e", 0.466, 0.5891, 0.7094], ["O", "4e", 0.0128, 0.0896, 0.7748], ["O", "4e", 0.0568, 0.2073, 0.1111], ["O", "4e", 0.0729, 0.6624, 0.2179], ["O", "4e", 0.1305, 0.1998, 0.3911], ["O", "4e", 0.1559, 0.4491, 0.1229], ["O", "4e", 0.1881, 0.5302, 0.5308], ["O", "4e", 0.2637, 0.2166, 0.1182], ["O", "4e", 0.2724, 0.0118, 0.3017], ["O", "4e", 0.3198, 0.6475, 0.0247], ["O", "4e", 0.3926, 0.0043, 0.1114], ["O", "4e", 0.429, 0.1292, 0.82], ["O", "4e", 0.44, 0.8549, 0.3439]], "relaxed_in": "RPBE", "starting_structure": "a measured one from the Crystallography Open Database", "before_relaxation": {"space_group": "P2_1/c", "cell": {"a": 11.562, "b": 8.581, "c": 8.677, "beta": 102.61}, "sites": [["Zn", "2a", 0, 0, 0], ["H", "4e", 0.1726, 0.133, 0.361], ["H", "4e", 0.201, 0.619, 0.493], ["H", "4e", 0.2822, 0.594, 0.0649], ["H", "4e", 0.3103, 0.233, 0.683], ["H", "4e", 0.4172, 0.1012, 0.911], ["B", "4e", 0.0218, 0.2497, 0.7535], ["B", "4e", 0.0848, 0.5156, 0.2047], ["B", "4e", 0.147, 0.2046, 0.5599], ["B", "4e", 0.2821, 0.0395, 0.1416], ["B", "4e", 0.3512, 0.5973, 0.8976], ["B", "4e", 0.4724, 0.596, 0.7087], ["O", "4e", 0.0118, 0.0806, 0.7706], ["O", "4e", 0.0515, 0.2113, 0.1034], ["O", "4e", 0.0814, 0.6727, 0.2213], ["O", "4e", 0.1302, 0.2005, 0.3848], ["O", "4e", 0.1601, 0.4531, 0.1195], ["O", "4e", 0.1858, 0.5353, 0.5293], ["O", "4e", 0.2643, 0.2136, 0.1195], ["O", "4e", 0.2756, 0.0048, 0.3054], ["O", "4e", 0.3314, 0.6498, 0.037], ["O", "4e", 0.3965, 0.0004, 0.111], ["O", "4e", 0.4225, 0.1394, 0.8262], ["O", "4e", 0.4498, 0.8497, 0.3487]]}}, "measured": ["The calculation began from the structure of COD 1562654 (Yang et al., Journal of Solid State Chemistry, 2013, doi:10.1016/j.jssc.2013.02.017)."], "notes_on_the_results": {"notes": ["Relaxed ZnB₁₂O₁₄(OH)₁₀: space group P2_1/c, 94 atoms in the primitive cell, 9.84 Å³ per atom, 2.11 g/cm³", "Neighbours: Zn has 6 O (2 at 2.12, 2 at 2.20 and 2 at 2.23 Å) [ZnO₆ octahedron, angles 80 to 100°]. H1 has 1 O at 1.01 Å, and faces 1 O at 1.61 Å (O–H···O 175°). H2 has 1 O at 0.97 Å, and faces 1 O at 2.32 Å (O–H···O 160°). H3, H4 and H5 have 1 O at 0.98 to 1.00 Å, and face 1 O at 1.75 to 1.96 Å (O–H···O 170 to 178°). B1, B3 and B4 have 4 O at 1.44 to 1.59 Å. B2, B5 and B6 have 3 O at 1.37 to 1.41 Å. O1 and O2 have 2 B at 1.41 to 1.49 Å (118 to 119° apart) and 1 Zn at 2.12 to 2.20 Å. O3, O5, O8, O10 and O12 have 2 B at 1.37 to 1.48 Å (119 to 125° apart). O4 and O7 have 1 H at 1.00 to 1.01 Å and 2 B at 1.52 to 1.59 Å (B–O–B 125 to 132°). O6 has 1 H at 0.97 Å, 1 B at 1.48 Å and 1 Zn at 2.23 Å (B–O–Zn 129°). O9 and O11 have 1 H at 0.98 Å and 1 B at 1.38 Å.", "The strongest bonds, judged by their lengths, form layers, and the shortest contact between those is H–O at 1.75 Å. Between atoms other than H it is O–O at 2.75 Å.", "DFT ends in this structure both from the starting structure and from a learned potential's guess.", "Formation energy: −1.811 eV per atom, from hcp Zn (space group P6_3/mmc), H₂ molecules, α-rhombohedral B (space group R-3m) and O₂ molecules.", "Magnetism: no moments survive from a start with parallel spins.", "Band gap (RPBE): 5.73 eV, direct, at Γ."]}, "run_times": {"this_calculation": ["The learned potential PET-MAD, first guess at the structure, which DFT may not use (94 atoms): 59 s on 4 vCPUs (AMD EPYC).", "RPBE single point, 2 runs (94 atoms, 12 k-points, spin-polarised): 21 to 63 s each on 16 vCPUs (Intel Xeon).", "RPBE relaxation, 4 runs (94 atoms): from 17 s (8 k-points, 3 steps) to 71 s (12 k-points, 10 steps) on 16 vCPUs, summing to 2.4 min.", "RPBE single point with band energies, 2 runs (94 atoms, 12 k-points): 18 s (bands at 12 k-points) and 27 s (bands at 49 k-points) on 16 vCPUs (AMD EPYC).", "Together these used 77 vCPU-minutes."]}}